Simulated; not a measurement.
{"material": "β-In₀.₂₅Ga₁.₇₅O₃/β-Al₀.₅In₀.₂₅Ga₁.₂₅O₃ on β-Ga₂O₃(001)", "family": "junctions of β-Ga₂O₃'s alloys", "design": {"substrate": "beta-Ga2O3", "face": "001", "first": "beta-In0.25Ga1.75O3", "second": "beta-Al0.5In0.25Ga1.25O3"}, "junction": "β-In₀.₂₅Ga₁.₇₅O₃/β-Al₀.₅In₀.₂₅Ga₁.₂₅O₃ on β-Ga₂O₃(001)", "structure": "β-gallia", "substrate": "β-Ga₂O₃", "face": "(001)", "method": {"program": "dft", "version": "0.2.0 for most permittivities and relaxations of superlattices", "settings": "PAW at 520 eV. Each layer is relaxed in r²SCAN as a strained bulk crystal. Its band edges are those of a dielectric-dependent hybrid, which is PBE0 with its share of exact exchange set once to the inverse of the layer's electronic permittivity in r²SCAN. r²SCAN adds the shifts from a finer k-mesh and from spin–orbit coupling. The potentials at the atoms of an r²SCAN superlattice line up the two layers, whose middles are held while the interfaces relax, and the barriers are the mean of its two interfaces'."}, "check_against_measurements": {"summary": "The barrier for electrons was compared with 10 measured junctions of β-(Al,Ga)₂O₃ on β-Ga₂O₃ (Bhuiyan et al., 2020, 2021 and 2023; Wakabayashi et al., 2018), each a valence offset from photoemission plus measured gaps, with up to 52% Al, which was rounded to eighths. Its mean error was 0.07 eV in a value and 0.12 eV in a change between two junctions, but nine of the ten come from one laboratory and are uncertain by 0.15 to 0.2 eV, and four are on (100), which isn't offered here since its calculated value depends by up to 0.2 eV on where the alloy's cell is cut. The barrier for holes, on which the type of alignment rests, failed its check, and the face's effect, alloys with In or more Al, other substrates and the gaps are unchecked.", "properties": {"barrier for electrons": {"bar": "met", "least_change_taken_as_resolved": "0.2 eV"}}, "failed": {"barrier for holes": "an error in a change of 0.133 eV, against a bar of 0.06 and 0.125 for predicting no change"}}, "warnings": "An alloy is one small ordered cell, the interfaces are undoped, and the atoms don't vibrate. Whether a layer could be grown, or would relax its strain, separate or take another structure, is untested.", "definitions": "The barrier for electrons is the second layer's conduction edge less the first's, and that for holes is the first's valence edge less the second's. Of the four methods, the last is the result, and the only one that the check against measurements speaks of. The substrate only sets the lattice in the plane. Strain is positive under tension, against a lattice that in an alloy is interpolated linearly between calculated ones.", "barriers_from_the_first_layer_into_the_second_eV": {"r²SCAN": {"electrons": 0.296, "holes": -0.131}, "HSE06": {"electrons": 0.267, "holes": -0.13}, "dielectric-dependent hybrid": {"electrons": 0.324, "holes": -0.028}, "that hybrid with spin–orbit coupling": {"electrons": 0.324, "holes": -0.027}}, "calculated_alignment": "between straddling and staggered, as one barrier is under 0.1 eV", "layers": [{"material": "β-In₀.₂₅Ga₁.₇₅O₃", "is_an_ordered_model_of_an_alloy": true, "strains_along_the_cell_vectors_in_the_plane_percent": [-1.46, -1.52], "principal_strains_in_the_plane_percent": [-1.52, -1.46], "strain_along_the_growth_percent": 1.17, "mean_bonds_A": {"In–O": 2.132, "Ga–O": 1.998, "Ga–O in tetrahedra": 1.841}, "electronic_permittivity_r2scan": 3.8, "share_of_exact_exchange": 0.263, "orbitals_of_the_edges_r2scan": {"valence": {"O 2p": 0.981, "Ga 4p": 0.006, "Ga 3d": 0.006}, "conduction": {"O 2s": 0.312, "O 2p": 0.015, "In 5s": 0.109, "Ga 4s": 0.548, "Ga 4p": 0.015}}, "gap_eV": {"r²SCAN": 2.886, "HSE06": 4.015, "dielectric-dependent hybrid": 4.862, "that hybrid with spin–orbit coupling": 4.863}, "structure_before_relaxing_A": {"symbols": ["O", "O", "O", "O", "O", "O", "O", "O", "O", "O", "O", "O", "In", "Ga", "Ga", "Ga", "Ga", "Ga", "Ga", "Ga"], "cell": [[12.254, 0.0, 0.0], [0.0, 3.039, 0.0], [-1.362959, 0.0, 5.754953]], "positions": [[1.871985, 0.0, 0.633045], [7.998985, 1.5195, 0.633045], [5.727704, 0.0, 1.479023], [11.854704, 1.5195, 1.479023], [9.538445, 0.0, 2.514914], [3.411445, 1.5195, 2.514914], [1.352596, 0.0, 3.240038], [7.479596, 1.5195, 3.240038], [5.163338, 0.0, 4.27593], [-0.963662, 1.5195, 4.27593], [9.019057, 0.0, 5.121908], [2.892057, 1.5195, 5.121908], [7.659671, 0.0, 1.807055], [1.532671, 1.5195, 1.807055], [3.23137, 0.0, 3.947898], [9.35837, 1.5195, 3.947898], [10.871733, 0.0, 1.179765], [4.744733, 1.5195, 1.179765], [0.019308, 0.0, 4.575187], [6.146308, 1.5195, 4.575187]]}, "structure_after_relaxing_A": {"symbols": ["O", "O", "O", "O", "O", "O", "O", "O", "O", "O", "O", "O", "In", "Ga", "Ga", "Ga", "Ga", "Ga", "Ga", "Ga"], "cell": [[12.254, 0.0, 0.0], [0.0, 3.039, 0.0], [-1.348804, 0.0, 5.770142]], "positions": [[1.914232, -0.0, 0.655582], [8.081377, 1.5195, 0.494551], [5.555045, -0.0, 1.369079], [11.887179, 1.5195, 1.488186], [9.664921, 0.0, 2.616802], [3.373183, 1.5195, 2.511165], [1.341312, -0.0, 3.234414], [7.525289, 1.5195, 3.375339], [5.130381, -0.0, 4.235739], [-0.883006, 1.5195, 4.35643], [9.134903, -0.0, 5.192233], [2.839735, 1.5195, 5.059643], [7.617232, -0.0, 1.838399], [1.504669, 1.5195, 1.83345], [3.221014, 0.0, 3.899001], [9.467728, 1.5195, 4.037418], [10.899657, -0.0, 1.215373], [4.568241, 1.5195, 1.082777], [0.099043, -0.0, 4.63752], [6.109826, 1.5195, 4.568321]]}}, {"material": "β-Al₀.₅In₀.₂₅Ga₁.₂₅O₃", "is_an_ordered_model_of_an_alloy": true, "strains_along_the_cell_vectors_in_the_plane_percent": [-0.57, -0.49], "principal_strains_in_the_plane_percent": [-0.57, -0.49], "strain_along_the_growth_percent": 0.54, "mean_bonds_A": {"In–O": 2.132, "Al–O": 1.954, "Ga–O": 1.995, "Ga–O in tetrahedra": 1.845}, "electronic_permittivity_r2scan": 3.6, "share_of_exact_exchange": 0.278, "orbitals_of_the_edges_r2scan": {"valence": {"O 2p": 0.982, "Ga 3d": 0.009}, "conduction": {"O 2s": 0.294, "O 2p": 0.065, "In 5s": 0.137, "Al 3s": 0.076, "Ga 4s": 0.414, "Ga 4p": 0.009}}, "gap_eV": {"r²SCAN": 3.051, "HSE06": 4.152, "dielectric-dependent hybrid": 5.158, "that hybrid with spin–orbit coupling": 5.159}, "structure_before_relaxing_A": {"symbols": ["O", "O", "O", "O", "O", "O", "O", "O", "O", "O", "O", "O", "In", "Al", "Ga", "Al", "Ga", "Ga", "Ga", "Ga"], "cell": [[12.254, 0.0, 0.0], [0.0, 3.039, 0.0], [-1.350097, 0.0, 5.674144]], "positions": [[1.873399, 0.0, 0.624156], [8.000399, 1.5195, 0.624156], [5.731009, 0.0, 1.458255], [11.858009, 1.5195, 1.458255], [9.544065, 0.0, 2.479601], [3.417065, 1.5195, 2.479601], [1.359837, 0.0, 3.194543], [7.486837, 1.5195, 3.194543], [5.172894, 0.0, 4.215889], [-0.954106, 1.5195, 4.215889], [9.030503, 0.0, 5.049988], [2.903503, 1.5195, 5.049988], [7.663709, 0.0, 1.781681], [1.536709, 1.5195, 1.781681], [3.240193, 0.0, 3.892463], [9.367193, 1.5195, 3.892463], [10.87437, 0.0, 1.163199], [4.74737, 1.5195, 1.163199], [0.029533, 0.0, 4.510944], [6.156533, 1.5195, 4.510944]]}, "structure_after_relaxing_A": {"symbols": ["O", "O", "O", "O", "O", "O", "O", "O", "O", "O", "O", "O", "In", "Al", "Ga", "Al", "Ga", "Ga", "Ga", "Ga"], "cell": [[12.254, 0.0, 0.0], [0.0, 3.039, 0.0], [-1.357495, 0.0, 5.686723]], "positions": [[1.833737, -0.0, 0.675448], [8.086877, 1.5195, 0.486516], [5.567085, -0.0, 1.373187], [11.932303, 1.5195, 1.487294], [9.687094, 0.0, 2.614732], [3.297608, 1.5195, 2.429981], [1.309746, -0.0, 3.155807], [7.592457, 1.5195, 3.369727], [5.117476, -0.0, 4.146553], [-0.941034, 1.5195, 4.277917], [9.189158, 0.0, 5.091398], [2.829021, 1.5195, 4.983509], [7.647793, 0.0, 1.826284], [1.483876, 1.5195, 1.797271], [3.184284, -0.0, 3.826205], [9.480741, 1.5195, 3.991919], [10.934995, -0.0, 1.208879], [4.576566, 1.5195, 1.082319], [0.049668, -0.0, 4.56058], [6.105603, 1.5195, 4.481702]]}}], "superlattice": {"thicknesses_A": {"β-Al₀.₅In₀.₂₅Ga₁.₂₅O₃": 14.2, "β-In₀.₂₅Ga₁.₇₅O₃": 14.4}, "atoms_held": [1, 4, 7, 10, 13, 16, 19, 21, 23, 25, 26, 28, 31, 34, 37, 39, 41, 44, 46, 48, 51, 53, 54, 56, 58, 60, 63, 66, 69, 72, 75, 78, 80, 82, 85, 88, 91, 93, 95, 98], "structure_before_relaxing_A": {"symbols": ["O", "O", "O", "O", "O", "O", "O", "O", "O", "O", "O", "O", "O", "O", "O", "O", "O", "O", "O", "O", "O", "O", "O", "O", "O", "O", "O", "O", "O", "O", "In", "In", "In", "Al", "Al", "Al", "Ga", "Ga", "Al", "Al", "Ga", "Ga", "Ga", "Ga", "Ga", "Ga", "Ga", "Ga", "Ga", "Ga", "O", "O", "O", "O", "O", "O", "O", "O", "O", "O", "O", "O", "O", "O", "O", "O", "O", "O", "O", "O", "O", "O", "O", "O", "O", "O", "O", "O", "O", "O", "In", "In", "Ga", "Ga", "Ga", "Ga", "Ga", "Ga", "Ga", "Ga", "Ga", "Ga", "Ga", "Ga", "Ga", "Ga", "Ga", "Ga", "Ga", "Ga"], "cell": [[12.254, 0.0, 0.0], [0.0, 3.039, 0.0], [5.488252, 0.0, 28.642162]], "positions": [[1.833737, 0.0, 0.675448], [12.730242, 0.0, 6.362171], [11.372747, 0.0, 12.048894], [8.086877, 1.5195, 0.486516], [6.729382, 1.5195, 6.173239], [5.371887, 1.5195, 11.859962], [5.567085, 0.0, 1.373187], [4.20959, 0.0, 7.05991], [2.852095, 0.0, 12.746633], [11.932303, 1.5195, 1.487294], [10.574808, 1.5195, 7.174017], [9.217313, 1.5195, 12.86074], [9.687094, 0.0, 2.614732], [8.329599, 0.0, 8.301455], [6.972104, 0.0, 13.988178], [3.297608, 1.5195, 2.429981], [1.940113, 1.5195, 8.116704], [12.836618, 1.5195, 13.803427], [1.309746, 0.0, 3.155807], [12.206251, 0.0, 8.84253], [7.592457, 1.5195, 3.369727], [6.234962, 1.5195, 9.05645], [5.117476, 0.0, 4.146553], [3.759981, 0.0, 9.833276], [11.312966, 1.5195, 4.277917], [9.955471, 1.5195, 9.96464], [9.189158, 0.0, 5.091398], [7.831663, 0.0, 10.778121], [2.829021, 1.5195, 4.983509], [13.725526, 1.5195, 10.670232], [7.647793, 0.0, 1.826284], [6.290298, 0.0, 7.513007], [4.932803, 0.0, 13.19973], [1.483876, 1.5195, 1.797271], [12.380381, 1.5195, 7.483994], [11.022886, 1.5195, 13.170717], [3.184284, 0.0, 3.826205], [1.826789, 0.0, 9.512928], [9.480741, 1.5195, 3.991919], [8.123246, 1.5195, 9.678642], [10.934995, 0.0, 1.208879], [9.5775, 0.0, 6.895602], [8.220005, 0.0, 12.582325], [4.576566, 1.5195, 1.082319], [3.219071, 1.5195, 6.769042], [14.115576, 1.5195, 12.455765], [12.303668, 0.0, 4.56058], [10.946173, 0.0, 10.247303], [6.105603, 1.5195, 4.481702], [4.748108, 1.5195, 10.168425], [10.100092, 0.0, 17.75746], [8.751288, 0.0, 23.527602], [4.013237, 1.5195, 17.596429], [14.918433, 1.5195, 23.366571], [13.740905, 0.0, 18.470957], [12.392101, 0.0, 24.241099], [7.819039, 1.5195, 18.590064], [6.470235, 1.5195, 24.360206], [5.596781, 0.0, 19.71868], [16.501977, 0.0, 25.488822], [11.559043, 1.5195, 19.613043], [10.210239, 1.5195, 25.383185], [10.875976, 0.0, 14.56615], [9.527172, 0.0, 20.336292], [8.178368, 0.0, 26.106434], [4.805953, 1.5195, 14.707075], [15.711149, 1.5195, 20.477217], [14.362345, 1.5195, 26.247359], [14.665045, 0.0, 15.567475], [13.316241, 0.0, 21.337617], [11.967437, 0.0, 27.107759], [8.651658, 1.5195, 15.688166], [7.302854, 1.5195, 21.458308], [5.95405, 1.5195, 27.22845], [6.415567, 0.0, 16.523969], [5.066763, 0.0, 22.294111], [15.971959, 0.0, 28.064253], [12.374399, 1.5195, 16.391379], [11.025595, 1.5195, 22.161521], [9.676791, 1.5195, 27.931663], [15.803092, 0.0, 18.940277], [14.454288, 0.0, 24.710419], [9.690529, 1.5195, 18.935328], [8.341725, 1.5195, 24.70547], [12.755678, 0.0, 15.230737], [11.406874, 0.0, 21.000879], [10.05807, 0.0, 26.771021], [6.748392, 1.5195, 15.369154], [5.399588, 1.5195, 21.139296], [16.304784, 1.5195, 26.909438], [6.831517, 0.0, 18.317251], [5.482713, 0.0, 24.087393], [12.754101, 1.5195, 18.184655], [11.405297, 1.5195, 23.954797], [9.633707, 0.0, 15.969256], [8.284903, 0.0, 21.739398], [6.936099, 0.0, 27.50954], [3.39049, 1.5195, 15.900057], [14.295686, 1.5195, 21.670199], [12.946882, 1.5195, 27.440341]]}, "structure_after_relaxing_A": {"symbols": ["O", "O", "O", "O", "O", "O", "O", "O", "O", "O", "O", "O", "O", "O", "O", "O", "O", "O", "O", "O", "O", "O", "O", "O", "O", "O", "O", "O", "O", "O", "In", "In", "In", "Al", "Al", "Al", "Ga", "Ga", "Al", "Al", "Ga", "Ga", "Ga", "Ga", "Ga", "Ga", "Ga", "Ga", "Ga", "Ga", "O", "O", "O", "O", "O", "O", "O", "O", "O", "O", "O", "O", "O", "O", "O", "O", "O", "O", "O", "O", "O", "O", "O", "O", "O", "O", "O", "O", "O", "O", "In", "In", "Ga", "Ga", "Ga", "Ga", "Ga", "Ga", "Ga", "Ga", "Ga", "Ga", "Ga", "Ga", "Ga", "Ga", "Ga", "Ga", "Ga", "Ga"], "cell": [[12.254, 0.0, 0.0], [0.0, 3.039, 0.0], [5.488252, 0.0, 28.642162]], "positions": [[1.847281, -0.0, 0.685563], [12.730242, 0.0, 6.362171], [11.379692, 0.0, 12.052084], [8.076688, 1.5195, 0.473448], [6.729382, 1.5195, 6.173239], [5.363779, 1.5195, 11.86184], [5.562693, 0.0, 1.370641], [4.20959, 0.0, 7.05991], [2.83522, -0.0, 12.747082], [11.942046, 1.5195, 1.478252], [10.574808, 1.5195, 7.174017], [9.227638, 1.5195, 12.872659], [9.684145, -0.0, 2.61659], [8.329599, 0.0, 8.301455], [6.967455, 0.0, 13.958158], [3.303546, 1.5195, 2.432408], [1.940113, 1.5195, 8.116704], [12.841804, 1.5195, 13.821124], [1.311013, -0.0, 3.157109], [12.206251, 0.0, 8.84253], [7.590806, 1.5195, 3.364332], [6.234962, 1.5195, 9.05645], [5.118655, -0.0, 4.148856], [3.759981, 0.0, 9.833276], [11.312555, 1.5195, 4.271095], [9.955471, 1.5195, 9.96464], [9.189158, 0.0, 5.091398], [7.836047, 0.0, 10.777128], [2.829021, 1.5195, 4.983509], [13.720739, 1.5195, 10.669137], [7.64551, 0.0, 1.81529], [6.290298, 0.0, 7.513007], [4.91116, -0.0, 13.199328], [1.493297, 1.5195, 1.804308], [12.380381, 1.5195, 7.483994], [11.036779, 1.5195, 13.179015], [3.189246, 0.0, 3.827244], [1.826789, 0.0, 9.512928], [9.476006, 1.5195, 3.993098], [8.123246, 1.5195, 9.678642], [10.940611, -0.0, 1.227704], [9.5775, 0.0, 6.895602], [8.235811, 0.0, 12.575419], [4.574196, 1.5195, 1.071012], [3.219071, 1.5195, 6.769042], [14.104676, 1.5195, 12.458244], [12.303668, 0.0, 4.56058], [10.948553, -0.0, 10.248969], [6.105603, 1.5195, 4.481702], [4.747159, 1.5195, 10.169571], [10.107326, 0.0, 17.758532], [8.751288, 0.0, 23.527602], [3.999101, 1.5195, 17.593641], [14.918433, 1.5195, 23.366571], [13.740905, 0.0, 18.470957], [12.393172, -0.0, 24.242615], [7.819039, 1.5195, 18.590064], [6.470083, 1.5195, 24.353329], [5.596781, 0.0, 19.71868], [16.501708, -0.0, 25.489567], [11.559043, 1.5195, 19.613043], [10.206901, 1.5195, 25.380028], [10.866114, 0.0, 14.533337], [9.527172, 0.0, 20.336292], [8.174104, -0.0, 26.110397], [4.807787, 1.5195, 14.728776], [15.711149, 1.5195, 20.477217], [14.365569, 1.5195, 26.2474], [14.640842, -0.0, 15.562395], [13.316241, 0.0, 21.337617], [11.957998, 0.0, 27.099281], [8.662518, 1.5195, 15.706265], [7.302854, 1.5195, 21.458308], [5.959729, 1.5195, 27.213021], [6.419459, -0.0, 16.528835], [5.066763, 0.0, 22.294111], [15.987449, -0.0, 28.07675], [12.357303, 1.5195, 16.388849], [11.025595, 1.5195, 22.161521], [9.670004, 1.5195, 27.92716], [15.803092, 0.0, 18.940277], [14.458801, 0.0, 24.710197], [9.690529, 1.5195, 18.935328], [8.336807, 1.5195, 24.70597], [12.727892, -0.0, 15.225187], [11.406874, 0.0, 21.000879], [10.049813, 0.0, 26.762595], [6.764188, 1.5195, 15.379367], [5.399588, 1.5195, 21.139296], [16.310857, 1.5195, 26.917412], [6.834185, -0.0, 18.319543], [5.482713, 0.0, 24.087393], [12.751799, 1.5195, 18.182879], [11.405297, 1.5195, 23.954797], [9.649726, 0.0, 15.964214], [8.284903, 0.0, 21.739398], [6.933293, -0.0, 27.525239], [3.373348, 1.5195, 15.89927], [14.295686, 1.5195, 21.670199], [12.939013, 1.5195, 27.422465]]}}, "run_times": ["r²SCAN relaxation of a strained layer in the DFT code (20 atoms): 48 s on 16 vCPUs (AMD EPYC).", "r²SCAN bands and permittivity of a strained layer in the DFT code (20 atoms): 403 s on 16 vCPUs (AMD EPYC).", "r²SCAN, HSE06, dielectric-dependent hybrid and spin–orbit levels of a strained layer in the DFT code (20 atoms): 144 s on 16 vCPUs (Intel Xeon).", "r²SCAN relaxation of a strained layer in the DFT code (20 atoms): 33 s on 16 vCPUs (AMD EPYC).", "r²SCAN bands and permittivity of a strained layer in the DFT code (20 atoms): 156 s on 16 vCPUs (AMD EPYC).", "r²SCAN, HSE06, dielectric-dependent hybrid and spin–orbit levels of a strained layer in the DFT code (20 atoms): 87 s on 16 vCPUs (AMD EPYC).", "r²SCAN relaxation of the superlattice (100 atoms): 190 s on 16 vCPUs (Intel Xeon)."]}